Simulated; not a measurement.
{"formula": "KSi2P3", "space_group": "C2/c", "property": "relaxed structure and ground state", "method": {"name": "vdW-DF-cx", "program": "VASP 6.6.1", "in_general": "The crystal is relaxed with density functional theory in VASP, a plane-wave PAW code, using vdW-DF-cx, a nonlocal van der Waals functional, with spin. DFT starts from a learned potential's guess (PET-MAD or PET-OMat) where that lies near the starting structure, and from the starting structure too where the guess goes far. A few collinear magnetic orders are tried wherever a moment survives, and the relaxation keeps the starting symmetry unless such an order lowers it. All this is at 0 K, for perfectly ordered crystals, without zero-point energy, spin–orbit coupling or a Hubbard U. VASP gives the energies, forces and stresses, and our own optimiser moves the atoms and the cell, with the stress corrected for the finite cutoff."}, "structure": {"cell": {"a": 10.129, "b": 10.128, "c": 21.072, "beta": 96.9}, "sites": [["K", "8f", 0.0792, 0.1878, 0.0676], ["K", "8f", 0.1703, 0.4373, 0.4323], ["Si", "4e", 0, 0.0614, 0.25], ["Si", "4e", 0, 0.5637, 0.25], ["Si", "8f", 0.031, 0.1875, 0.8739], ["Si", "8f", 0.2191, 0.4375, 0.6262], ["Si", "8f", 0.2488, 0.1875, 0.75], ["P", "8f", 0.0782, 0.3126, 0.5625], ["P", "8f", 0.0994, 0.4284, 0.1836], ["P", "8f", 0.1175, 0.0532, 0.6831], ["P", "8f", 0.1326, 0.1965, 0.3164], ["P", "8f", 0.151, 0.3217, 0.8169], ["P", "8f", 0.172, 0.0625, 0.9376]], "relaxed_in": "vdW-DF-cx", "starting_structure": "a measured one from the Crystallography Open Database", "before_relaxation": {"space_group": "C2/c", "cell": {"a": 10.133, "b": 10.138, "c": 21.118, "beta": 96.88}, "sites": [["K", "8f", 0.079, 0.1879, 0.067], ["K", "8f", 0.1706, 0.4373, 0.433], ["Si", "4e", 0, 0.061, 0.25], ["Si", "4e", 0, 0.564, 0.25], ["Si", "8f", 0.031, 0.1875, 0.8736], ["Si", "8f", 0.2192, 0.4375, 0.6266], ["Si", "8f", 0.2484, 0.1877, 0.75], ["P", "8f", 0.0787, 0.3125, 0.5639], ["P", "8f", 0.1013, 0.4301, 0.1847], ["P", "8f", 0.1156, 0.0556, 0.6838], ["P", "8f", 0.134, 0.1953, 0.3153], ["P", "8f", 0.1488, 0.3195, 0.8164], ["P", "8f", 0.1718, 0.0623, 0.9361]]}}, "values": {"volume_Å3_per_atom": 22.36, "density_g_per_cm3": 2.33, "formation_energy_eV_per_atom": -0.372, "band_gap_eV": 1.01, "least_direct_gap_eV": 1.1, "magnetic_order": "none"}, "measured": ["Measured at an unlisted temperature: a = 10.133 Å, b = 10.138 Å, c = 21.118 Å and β = 96.88° (Feng et al., Journal of Solid State Chemistry, 2013; COD 1562574). The relaxed volume is 0.4% smaller. In the measured cell, the relaxed fractional coordinates put every atom within 0.04 Å of its measured place."], "notes_on_the_results": {"notes": ["Relaxed KSi₂P₃: space group C2/c, 48 atoms in the primitive cell, 22.36 Å³ per atom, 2.33 g/cm³", "Neighbours: K1 and K2 have 8 P at 3.26 to 3.58 Å and 2 K at 3.57 to 3.59 Å. Si1, Si2 and Si5 have 4 P at 2.27 to 2.28 Å [SiP₄ tetrahedron, angles 104 to 119°]. Si3 and Si4 have 4 P at 2.23 to 2.26 Å [SiP₄ tetrahedron, angles 107 to 116°]. P1 and P6 have 2 Si at 2.23 Å (107° apart) and 4 K at 3.26 to 3.58 Å. P2, P3, P4 and P5 have 3 Si at 2.26 to 2.28 Å and 2 K at 3.43 to 3.44 Å. The shortest Si–Si distance is 3.56 Å.", "Formation energy: −0.372 eV per atom, from bcc K (space group Im-3m), Si (space group Fd-3m) and black P (space group Cmce; measured enthalpies usually start from red P or else from white P, which lies higher).", "Magnetism: no moments survive from a start with parallel spins.", "Band gap (vdW-DF-cx): 1.01 eV, indirect, from a point near k = (0.23, 0.25, −0.48) to Γ. At their nearest, the two edges' k-points lie 0.25 Å⁻¹ apart. The least direct gap is 1.10 eV, at Γ. Here k is in the reciprocal axes of the conventional cell."]}, "run_times": {"this_calculation": ["The learned potential PET-MAD, first guess at the structure, which DFT may not use (48 atoms): 13 s on 4 vCPUs (AMD EPYC).", "VASP, vdW-DF-cx single point, 2 runs (48 atoms): 3.5 min (9 k-points, spin-polarised, light settings) and 4.7 min (24 k-points) on 32 vCPUs.", "The learned potential PET-OMat, finite-difference Hessian to precondition DFT's relaxation (48 atoms): 15 s on 4 vCPUs (Intel Xeon).", "VASP, vdW-DF-cx relaxation (48 atoms, 15 k-points, 4 steps): 9.0 min on 32 vCPUs (Intel Xeon).", "VASP, vdW-DF-cx single point with band energies (48 atoms, 15 k-points, bands at 71 k-points): 18 min on 32 vCPUs (AMD EPYC).", "Together these used 19 vCPU-hours."]}}